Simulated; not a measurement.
{"formula": "V2O3F3", "space_group": "Cm", "property": "orbital make-up of the electronic states", "method": {"name": "r²SCAN+U+rVV10 (U = 1 eV on V), with Löwdin's projections of the states", "program": "our DFT code", "known_error": "In our tests on eleven compounds of Cr to Ni, VASP's U, which acts on other orbitals than our DFT code's, gave the d states 1 to 9 points more of the valence edge, in one made the lowest empty state another band's, and moved the d states' centre up by up to 0.4 eV and the anion's p down by up to 0.6 in the five where those were compared, while another choice of orbitals often changes a share by 10 to 60% of itself."}, "notes": ["Our DFT code projects the states on free atoms' orbitals, made orthogonal by Löwdin's method, and our own script averages over energy, so counts and shares are approximate.", "A shell's centre is the mean energy of the middle 80% of its filled states, over all its element's atoms, and its marks are the means around their 10% and 90% points. Its count includes its share of the bonds, so a formally empty shell has one too.", "What a shell has below the lowest energy that is counted, as in the 2s bands of N, O and F, is left out, so its count can be short.", "Energies are from the valence-band top, and states are counted down to −12 eV. A shell may have gaps between its marks, so its centre is a mean and needn't be a level. Weight in a distant band can pull a mark far out, and the centre too.", "The U lowers the filled states of the shell that it acts on and raises the empty ones, so these figures depend on its size.", "The shares of the highest filled and the lowest empty state are means over any states that are degenerate with them. Those within 0.3 eV can differ, since a flatter band nearby can outweigh that state.", "The rest of the states lies in shells that aren't named, such as most elements' outer s, or in no orbital, as between the atoms. Most metals' empty p shells aren't projected on, so their neighbours' counts and shares take in part of that weight.", "The remaining notes are on the crystal's structure and ground state.", "r²SCAN+U+rVV10 can choose the wrong magnetic order, or give one to a crystal that really has none.", "A U can give moments to a compound with one d electron that really has none, as it does the metal SrVO₃, and VO₂, whose ions really pair."], "caution": "The crystal's structure or ground state is in some doubt; see the notes after the results.", "values": {"filled_shells": {"V 3d": {"electrons_per_atom": 2.8, "centre_eV": -4.25, "lower_mark_eV": -6.2, "upper_mark_eV": -0.7}, "O 2p": {"electrons_per_atom": 4.6, "centre_eV": -3.72, "lower_mark_eV": -5.7, "upper_mark_eV": -2.1}, "F 2p": {"electrons_per_atom": 5.6, "centre_eV": -4.4, "lower_mark_eV": -6.2, "upper_mark_eV": -2.8}}, "shares_within_0.3_eV_of_the_valence_band_top_percent": {"V 3d": 77, "O 2p": 13, "F 2p": 8, "the rest": 2}, "shares_within_0.3_eV_of_the_conduction_band_bottom_percent": {"V 3d": 80, "O 2p": 16, "F 2p": 3, "the rest": 1}, "shares_of_the_highest_filled_state_percent": {"V 3d": 71, "O 2p": 18, "F 2p": 9, "the rest": 2}, "shares_of_the_lowest_empty_state_percent": {"V 3d": 79, "O 2p": 20, "F 2p": 1}}, "structure": {"cell": {"a": 4.739, "b": 8.485, "c": 4.72, "beta": 103.83}, "sites": [["V", "2a", 0, 0, 0], ["V", "2a", 0.4847, 0, 0.4322], ["O", "2a", 0.6998, 0, 0.2054], ["O", "4b", 0.1881, 0.1451, 0.1917], ["F", "2a", 0.1958, 0, 0.696], ["F", "4b", 0.2049, 0.3582, 0.7127]], "relaxed_in": "r²SCAN+U+rVV10 (U = 1 eV on V)", "starting_structure": "a calculated one from the Alexandria database"}, "ground_state": {"method": "r²SCAN+U+rVV10", "program": "our DFT code", "energy_above_hull_meV_per_atom": 77, "magnetic_order": "antiferromagnetic", "kind_of_order_is_decided_in_this_method": false}, "notes_on_the_results": {"notes": ["The remaining notes are on the crystal's structure and ground state.", "The crystal's relaxation began in space group P1 with 8 atoms in the primitive cell, and ended within 0.03 Å of the higher symmetry of space group Cm.", "Another structure of this formula, one from the Materials Project in space group P1, lies 65 meV per atom below the crystal.", "The magnetic order is undecided, since the lowest states are too close to rank with confidence.", "The electrons with a U may settle in several states, and this is the lowest that a search found in this cell."]}, "run_times": {"this_property": ["Our DFT code, r²SCAN+U+rVV10 single point with density of states (16 atoms, 108 k-points, 1,008-point k-mesh for the density of states, spin-polarised): 68 s on 16 vCPUs (AMD EPYC)."]}}